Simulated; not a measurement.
{"formula": "TaN", "space_group": "P-6m2", "property": "dilute substitutional solute", "of": {"solute": "O", "on_the_site_of": "N"}, "method": {"name": "r²SCAN supercell, relaxed in a fixed cell and corrected for its strain", "program": "dft", "known_error": "In pure non-magnetic metals, plain r²SCAN missed 22 measured heats of solution by 0.13 eV on average and up to 0.5, 32 changes of volume by 0.6 Å³ and up to 3.8, with transition metals' the worst, and 18 bindings with a vacancy by 0.07 eV and up to 0.2, and all three heats at saturation were 0.3 to 0.7 eV too high; no compound was checked."}, "notes": ["One atom of O took the place of one of N in a supercell of 64 atoms that repeats every 9.7 Å, and the atoms were relaxed in the fixed cell.", "No site between the atoms was calculated. Each relaxation kept its starting symmetry, so a lower form with less would have been missed. Zero-point motion and the entropy of vibrations are left out.", "The values leave out spin–orbit coupling.", "The remaining notes are on the crystal's structure and ground state.", "A real form can lie above another if it is made at high pressure or temperature. DFT can also misrank two forms, as r²SCAN puts rutile above anatase, and hcp Co above bcc."], "caution": "Some of these results are doubtful; see the notes after them.", "structure": {"cell": {"a": 2.936, "c": 2.885}, "sites": [["Ta", "1a", 0, 0, 0], ["N", "1d", "1/3", "2/3", 0.5]], "relaxed_in": "r²SCAN", "starting_structure": "a measured one from the Crystallography Open Database"}, "values": {"replaces": "N", "heat_of_solution_from_its_element_eV": -2.84, "chemical_potential_of_the_replaced_atom_for_that_heat_from_its_element_eV": -2.24, "heat_of_solution_at_saturation_eV": 1.31, "change_of_volume_Å3_per_solute_atom": 0.4, "strongest_binding_with_a_neighbouring_vacancy_eV": 1.08, "that_vacancy_is_of": "Ta"}, "ground_state": {"method": "r²SCAN", "program": "dft", "energy_above_hull_meV_per_atom": 22, "magnetic_order": "none"}, "notes_on_the_results": {"notes": ["Its heat of solution on N is −2.84 eV, counted from O₂ molecules, so dissolving it gives off heat. That is for the growth of the host that favours the solute most, with a chemical potential, counted from the element at 0 K, of −2.24 eV for N, in equilibrium with solid Ta₂N from the Materials Project. At saturation the heat on N is 1.31 eV, with chemical potentials, counted from the elements at 0 K, of −4.15 eV for O and −2.24 eV for N, in equilibrium with solid Ta₂N from the Materials Project and solid Ta₂O₅ (structure by analogy). That heat depends on how stable solid Ta₂O₅ really is, for which only a predicted structure was used. The higher that is, the less dissolves there. The other elements' sites weren't calculated, and may be cheaper.", "Relaxing moves the nearest atoms: 6 Ta by 0.03 Å outwards on average. By the cell's stress and the host's bulk modulus, each atom of O would swell the crystal by 0.4 Å³, or 4% of a mean atom's volume. No moment was put on the solute.", "Its binding energy with a vacancy of Ta at 2.23 Å is 1.08 eV, so they attract. There the O, which is on N, moves 0.08 Å away from the empty site. With other neighbours it is 0.06 eV for N at 2.88 Å and −0.01 eV for N at 2.94 Å. Each is counted from the solute and the vacancy in cells of their own, with every cell corrected for its strain. A lone vacancy takes 3.02 eV on N and 3.26 eV on Ta, in the growth for which the heat of solution is given.", "With the vacancy, the cell has a net moment of 2.0 μB, which the real crystal may lack, and the binding energy is that of this magnetic state.", "The remaining notes are on the crystal's structure and ground state.", "The crystal lies 22 meV per atom above another structure of this formula, a measured one (COD 2106407) in space group P-62m."]}, "run_times": {"this_property": ["Choice of a supercell: 3 s on 16 vCPUs (Intel Xeon).", "r²SCAN single point, 3 runs (2 atoms, 6,912 k-points): 11 to 13 s each on 4 vCPUs (Intel Xeon), summing to 36 s.", "r²SCAN single point, 11 runs: from 56 s (64 atoms, 3×3×3 k-mesh, spin-polarised) to 6.2 min (63 atoms, 6×6×6 k-mesh, spin-polarised) on 16 vCPUs, summing to 31 min.", "r²SCAN single point (63 atoms, 6×6×6 k-mesh, spin-polarised): 7.7 min on 32 vCPUs (AMD EPYC).", "r²SCAN relaxation in a fixed cell, 16 runs (3×3×3 k-mesh): from 33 s (64 atoms, 3 steps) to 3.0 min (63 atoms, spin-polarised, 5 steps) on 16 vCPUs, summing to 18 min.", "Together these used 17 vCPU-hours.", "Its runs, timed or not, include those on the perfect crystal, but not any shared ones behind its elements' energies and its competing phases."]}}